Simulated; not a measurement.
{"formula": "BaNiRhGe2", "space_group": "I-4m2", "property": "plasma frequency and Fermi velocity", "method": {"name": "r²SCAN", "program": "The DFT code and BoltzTraP2 26.3.1", "known_error": "In our tests on 28 metals, its plasma frequencies missed the measured ones by 13% in the median and were mostly too high, most of all in the magnets Fe and FeSn, at 1.7 and 2.6 times the measured."}, "notes": ["BoltzTraP2 interpolated the bands from 180 irreducible k-points. The sums over the Fermi surface are at 300 K, without spin–orbit coupling. The plasma frequency is Drude's, unscreened. All electrons are taken to have one mean free path λ, which isn't calculated. Correlations that make electrons heavier are left out.", "These are the figures of the magnetic order that is given, and can change much with that order."], "caution": "The crystal's structure or ground state is in some doubt; see the notes after the results.", "structure": {"cell": {"a": 4.029, "c": 12.899}, "sites": [["Ba", "2a", 0, 0, 0], ["Ni", "2c", 0, 0.5, 0.25], ["Rh", "2d", 0, 0.5, 0.75], ["Ge", "4e", 0, 0, 0.35]], "relaxed_in": "r²SCAN", "starting_structure": "a calculated one from the Alexandria database"}, "values": {"plasma_frequency_eV": 3.38, "rms_fermi_velocity_1e5_m_per_s": 3.79, "resistivity_times_mean_free_path_1e-16_ohm_m2": 17.6, "lowest_plasma_frequency_eV": 1.99, "highest_plasma_frequency_eV": 3.9, "resistivity_times_mean_free_path_along_best_axis_1e-16_ohm_m2": 13.4, "resistivity_times_mean_free_path_along_worst_axis_1e-16_ohm_m2": 45.5, "spin_polarisation_of_current_percent": 14}, "ground_state": {"method": "r²SCAN", "program": "dft", "energy_above_hull_meV_per_atom": 60, "magnetic_order": "ferromagnetic", "kind_of_order_is_decided_in_this_method": false}, "notes_on_the_results": {"notes": ["The plasma frequency is 3.90 eV in the ab plane and 1.99 along c, with a root mean square of 3.38.", "The resistivity times λ is 13.4 × 10⁻¹⁶ Ω m² in the ab plane and 45.5 along c, with a harmonic mean of 17.6.", "The mean plasma frequency is 2.55 eV for the majority spin and 2.22 eV for the minority spin, which add in squares. In these sums the two spins have 0.36 and 0.28 states per eV and atom, with root-mean-square velocities of 3.82 and 3.75 × 10⁵ m/s. With one relaxation time, the current's spin polarisation is 14%, in favour of the majority spin.", "The remaining notes are on the crystal's structure and ground state.", "The magnetic order is undecided, since the lowest states are too close to rank with confidence. DFT often gives a metal weak moments that the real one lacks, so this one's may not be real."]}, "run_times": {"this_property": ["r²SCAN single point with band energies (5 atoms, 864 k-points, bands at 87 k-points, spin-polarised): 42 s on 4 vCPUs (AMD EPYC).", "r²SCAN single point with band energies, 2 runs (5 atoms, 864 k-points, spin-polarised): 19 s (bands at 180 k-points) and 33 s (bands at 320 k-points) on 16 vCPUs (AMD EPYC).", "BoltzTraP2, band interpolation and Boltzmann transport, 2 runs (5 atoms, 13 bands): 9 s (87 irreducible k-points) and 12 s (180 irreducible k-points) on 4 vCPUs (Intel Xeon).", "Together these used 18 vCPU-minutes."]}}